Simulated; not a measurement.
{"formula": "SrMnSn", "space_group": "P4/nmm", "property": "band gap", "method": {"name": "HSE06, without phonons or spin–orbit coupling", "program": "dft", "known_error": "We have no test on such magnets, and in our tests on 44 magnetic insulators of 3d metals HSE06 missed the measured gap by 0.7 eV on average."}, "notes": ["Whether the gap is direct is judged in the zone of the magnetic cell, which is twice as large as the crystal's primitive cell and folds its bands.", "HSE06 can hold up moments and open a false gap in a compound that is really a metal, as many with one d electron or a mixed valence are.", "HSE06 with spin–orbit coupling isn't set up here for magnets.", "Spin–orbit coupling, which is left out, may change this gap.", "The remaining notes are on the crystal's structure and ground state.", "The ground state's two gaps alone don't show whether spin–orbit coupling has inverted the bands.", "r²SCAN can choose the wrong magnetic order, or give one to a crystal that really has none."], "caution": "The crystal's structure or ground state is in some doubt; see the notes after the results.", "values": {"band_gap_eV": 0.18, "gap_type": "indirect, but nearly direct", "least_direct_gap_eV": 0.2, "band_gap_with_spin_orbit_eV": null}, "structure": {"origin_choice": 2, "cell": {"a": 4.675, "c": 7.704}, "sites": [["Sr", "2c", 0.25, 0.25, 0.3255], ["Mn", "2a", 0.75, 0.25, 0], ["Sn", "2c", 0.25, 0.25, 0.7891]], "relaxed_in": "r²SCAN", "starting_structure": "a measured one from the Crystallography Open Database"}, "ground_state": {"method": "r²SCAN", "program": "dft", "energy_above_hull_meV_per_atom": 0, "band_gap_eV": 0.1, "band_gap_with_spin_orbit_eV": 0.07, "magnetic_order": "antiferromagnetic"}, "notes_on_the_results": {"notes": ["The remaining notes are on the crystal's structure and ground state.", "Calculated moments can open a gap as narrow as this crystal's in one that is really a metal, as r²SCAN's do in TaSe₂, though a real gap may also be wider."]}, "run_times": {"this_property": ["HSE06 single point with band energies, 8 runs (12 atoms, 36 k-points, spin-polarised): from 39 s (bands at 3 k-points) to 59 s (bands at 6 k-points) on 16 vCPUs (AMD EPYC), summing to 6.9 min.", "HSE06 single point (12 atoms, 36 k-points, spin-polarised): 96 s on 16 vCPUs (AMD EPYC).", "Together these used 2.3 vCPU-hours."]}}